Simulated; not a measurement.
{"material": "P4/nmm InBi(001) on I4/m Ti₅Se₄(110)", "family": "joints between two conductors", "design": {"substrate": "Ti5Se4", "film": "InBi", "fit": 1}, "method": "One abrupt interface between two stoichiometric slabs in vacuum, at 0 K, with the film strained to the substrate. Indices are on the axes of each space group's standard setting. Each crystal was relaxed beforehand in r²SCAN+rVV10 in VASP. The learned potential PET-MAD ranked its faces and endings, and with D3 chose the arrangement, and but for magnetic metals and some other magnets set the film's thinning and inner displacements and each slab's far face, which DFT holds as they are. r²SCAN+rVV10 in our DFT code (PAW, 480 eV, dipole correction) relaxed up to 6 Å on each side of the interface, and the same atoms of each slab alone, for up to three pairs of endings. The values are those of the pair with the highest work of separation less the cost of its two cuts, which is the potential's less what the bare slabs gain in DFT.", "check_against_measurements": {"summary": "The works were compared with published values for 30 pairs. The 6 pairs of solid elements, whose values rest on estimated surface energies, were 0.27 J/m² off (root mean square), but the 24 of a metal on a carbide, nitride or boride, mostly measured as liquid drops and then raised by 28% (the median by which the solid metals' calculated surface energies exceed their liquids' measured surface tensions), were 1.3 J/m² too high on average, and their differences hardly beat predicting none (1.15 against 1.26 J/m²). The work functions of 41 faces, nearly all of elements, were 0.31 eV off, and 0.11 eV too low on average. Works between other compounds, and the distance, are unchecked. About a fifth of the library was added after this comparison: most of its magnets, ordered alloys and semimetals, every crystal of over 24 atoms, and those with Pr, Nd or a noble gas.", "properties": {"work of separation": {"bar": "missed, with an error in a change of 1.18 J/m², against a bar of 0.45 and 1.44 for predicting no change", "least_change_taken_as_resolved": "1.45 J/m²"}, "contact potential": {"bar": "missed, with an error in a change of 0.41 eV, against a bar of 0.30 and 0.82 for predicting no change", "least_change_taken_as_resolved": "0.45 eV"}}}, "warnings": ["Nothing tests how far the two crystals would react in time, or whether this interface could be grown. Other faces, endings or oxygen contents can give very different values."], "caution": "Some of these results are doubtful; see the notes after them.", "substrate": {"formula": "Ti5Se4", "space_group": "I4/m", "lattice_lengths_A": [9.658, 9.658, 3.485], "face": "(110)", "cells_in_the_ending": 1, "outer_planes_before_relaxing": "TiSe, Se at 0.8 Å, Ti at 1.8 Å, Ti at 2.3 Å", "on_the_relaxed_bare_face": "each element's outermost atom lies at a depth of 0.0 Å for Se and 0.3 Å for Ti", "bare_work_function_eV": 3.61}, "film": {"formula": "InBi", "space_group": "P4/nmm", "lattice_lengths_A": [4.867, 4.867, 5.165], "face": "(001)", "cells_in_the_ending": 1, "outer_planes_before_relaxing": "Bi, In₂ at 1.9 Å", "on_the_relaxed_bare_face": "each element's outermost atom lies at a depth of 0.0 Å for Bi and 1.8 Å for In", "note": "The lattice lengths are the unstrained crystal's, and the bare levels the strained film's.", "bare_work_function_eV": 4.48}, "fit": "4 cells of InBi(001) on 4 of Ti₅Se₄(110), with [110] along [001], in 95.2 Å² and 120 atoms; the film is strained by +1.2% and −0.8% in the plane and −0.5% along its normal", "values": {"work_of_separation_J_per_m2": 0.57, "shortest_distance_across_A": 2.9, "contact_potential_eV": 0.87}, "standard_errors": {}, "definitions": {"work_of_separation_J_per_m2": "The energy to part the interface into two relaxed slabs, with the film still strained.", "shortest_distance_across_A": "The shortest distance between an atom of the substrate and one of the film.", "contact_potential_eV": "The film's work function less the substrate's, on the bare faces that join."}, "search": ["the learned potential PET-MAD, with D3's dispersion, relaxed 32 placings, and has a work of separation of 0.57 J/m² for this one", "Ti₅Se₄ ends, before relaxing and in one cell of its face, in TiSe, Se at 0.8 Å, Ti at 1.8 Å, Ti at 2.3 Å", "InBi ends, before relaxing and in one cell of its face, in Bi, In₂ at 1.9 Å"], "other_endings": [], "bonding": "shortest distance across 2.90 Å (Bi–Ti, the film's atom first); contacts within 1.17 times their covalent radii and 0.7 Å of both atoms' shortest: Bi–Ti 3.2 per nm² at 2.90–3.14 Å", "structure": {"cell_A": [[-6.969, 0.0, 0.0], [0.0, -13.658, 0.0], [0.0, 0.0, 40.96]], "symbols": "Se Ti Se Ti Ti Ti Se Ti Se Se Ti Se Ti Ti Ti Se Ti Se Se Ti Se Ti Ti Ti Se Ti Se Se Ti Se Ti Ti Ti Se Ti Se Se Ti Se Ti Ti Ti Se Ti Se Se Ti Se Ti Ti Ti Se Ti Se Se Ti Se Ti Ti Ti Se Ti Se Se Ti Se Ti Ti Ti Se Ti Se Bi In In Bi Bi In In Bi Bi In In Bi Bi In In Bi Bi In In Bi Bi In In Bi Bi In In Bi Bi In In Bi Bi In In Bi Bi In In Bi Bi In In Bi Bi In In Bi", "substrate_atoms": 72, "positions_from_the_learned_potential_A": [[-1.74, -5.37, 6.64], [-1.74, -0.41, 6.95], [-3.49, -2.24, 7.39], [-3.48, -4.58, 8.41], [-1.74, -6.82, 8.92], [-1.74, -2.19, 9.32], [-1.74, -4.56, 10.34], [-3.48, -6.38, 11.08], [-3.48, -1.47, 11.13], [-3.48, -5.36, 13.43], [-3.48, -0.44, 13.48], [-1.74, -2.26, 14.21], [-1.77, -4.64, 15.24], [-3.48, -6.81, 15.65], [-3.48, -2.22, 16.13], [-3.48, -4.61, 17.2], [-1.59, -6.4, 17.83], [-1.74, -1.44, 17.89], [-0.0, -12.2, 6.64], [-0.0, -7.24, 6.95], [-1.74, -9.07, 7.39], [-1.74, -11.41, 8.41], [-6.97, -13.65, 8.92], [-0.0, -9.02, 9.32], [-0.0, -11.39, 10.34], [-1.74, -13.21, 11.08], [-1.74, -8.3, 11.13], [-1.74, -12.19, 13.43], [-1.74, -7.27, 13.48], [-6.97, -9.09, 14.22], [-6.96, -11.47, 15.23], [-1.74, -13.65, 15.65], [-1.77, -9.02, 16.12], [-1.73, -11.4, 17.15], [-6.96, -13.23, 17.78], [-6.97, -8.41, 17.84], [-5.23, -5.37, 6.64], [-5.23, -0.41, 6.95], [-0.0, -2.24, 7.39], [-0.0, -4.58, 8.41], [-5.23, -6.82, 8.92], [-5.23, -2.19, 9.32], [-5.23, -4.56, 10.34], [-0.0, -6.38, 11.08], [-0.0, -1.47, 11.13], [-6.97, -5.37, 13.44], [-6.96, -0.44, 13.49], [-5.22, -2.26, 14.21], [-5.19, -4.64, 15.24], [-6.97, -6.83, 15.7], [-6.96, -2.19, 16.12], [-6.97, -4.54, 17.11], [-5.37, -6.4, 17.83], [-5.22, -1.45, 17.89], [-3.49, -12.2, 6.64], [-3.49, -7.24, 6.95], [-5.23, -9.07, 7.39], [-5.23, -11.41, 8.41], [-3.48, -13.65, 8.92], [-3.48, -9.02, 9.32], [-3.49, -11.39, 10.34], [-5.23, -13.21, 11.08], [-5.23, -8.3, 11.13], [-5.22, -12.19, 13.43], [-5.22, -7.27, 13.48], [-3.48, -9.09, 14.2], [-3.48, -11.46, 15.24], [-5.21, -13.65, 15.66], [-5.19, -9.02, 16.12], [-5.23, -11.4, 17.16], [-3.48, -13.22, 17.72], [-3.48, -8.16, 17.91], [-3.44, -6.53, 34.32], [-1.71, -8.25, 32.53], [-5.18, -8.25, 32.54], [-3.44, -9.97, 30.66], [-3.44, -6.55, 29.35], [-1.7, -8.25, 27.46], [-5.18, -8.25, 27.46], [-3.44, -9.96, 25.57], [-3.43, -6.76, 24.01], [-1.69, -8.34, 22.05], [-5.19, -8.33, 22.05], [-3.45, -10.26, 20.46], [-3.44, -13.36, 34.32], [-1.71, -1.42, 32.53], [-5.18, -1.42, 32.54], [-3.44, -3.14, 30.66], [-3.44, -13.38, 29.35], [-1.7, -1.42, 27.46], [-5.18, -1.42, 27.46], [-3.44, -3.13, 25.57], [-3.43, -13.51, 24.31], [-1.73, -1.42, 22.29], [-5.15, -1.41, 22.28], [-3.44, -3.18, 20.54], [-6.93, -9.95, 34.32], [-5.19, -11.67, 32.53], [-1.69, -11.66, 32.54], [-6.92, -13.38, 30.66], [-6.92, -9.96, 29.35], [-5.18, -11.67, 27.46], [-1.7, -11.67, 27.46], [-6.92, -13.38, 25.57], [-6.92, -9.8, 24.15], [-5.13, -11.66, 22.56], [-1.76, -11.65, 22.56], [-6.94, -13.2, 20.69], [-6.93, -3.12, 34.32], [-5.19, -4.84, 32.53], [-1.69, -4.84, 32.54], [-6.92, -6.55, 30.66], [-6.92, -3.13, 29.35], [-5.18, -4.84, 27.46], [-1.7, -4.84, 27.46], [-6.92, -6.55, 25.57], [-6.91, -2.98, 24.25], [-5.15, -4.75, 22.48], [-1.73, -4.74, 22.49], [-6.93, -6.31, 20.5]], "relaxed_positions_A": [[-1.74, -5.37, 6.64], [-1.74, -0.41, 6.95], [-3.49, -2.24, 7.39], [-3.48, -4.58, 8.41], [-1.74, -6.82, 8.92], [-1.74, -2.19, 9.32], [-1.74, -4.56, 10.34], [-3.48, -6.38, 11.08], [-3.48, -1.47, 11.13], [-3.48, -5.36, 13.43], [-3.48, -0.43, 13.5], [-1.74, -2.25, 14.23], [-1.79, -4.61, 15.26], [-3.48, -6.82, 15.66], [-3.48, -2.27, 16.14], [-3.48, -4.64, 17.22], [-1.61, -6.39, 17.83], [-1.75, -1.44, 17.9], [-0.0, -12.2, 6.64], [-0.0, -7.24, 6.95], [-1.74, -9.07, 7.39], [-1.74, -11.41, 8.41], [-6.97, -13.65, 8.92], [-0.0, -9.02, 9.32], [-0.0, -11.39, 10.34], [-1.74, -13.21, 11.08], [-1.74, -8.3, 11.13], [-1.74, -12.18, 13.44], [-1.72, -7.26, 13.5], [-6.97, -9.08, 14.23], [-6.97, -11.43, 15.24], [-1.75, -13.65, 15.67], [-1.78, -9.06, 16.13], [-1.73, -11.42, 17.16], [-6.96, -13.21, 17.8], [-6.97, -8.41, 17.85], [-5.23, -5.37, 6.64], [-5.23, -0.41, 6.95], [-0.0, -2.24, 7.39], [-0.0, -4.58, 8.41], [-5.23, -6.82, 8.92], [-5.23, -2.19, 9.32], [-5.23, -4.56, 10.34], [0.0, -6.38, 11.08], [0.0, -1.47, 11.13], [-6.97, -5.34, 13.45], [-6.97, -0.43, 13.5], [-5.22, -2.25, 14.23], [-5.17, -4.61, 15.26], [-6.97, -6.83, 15.7], [-6.97, -2.21, 16.15], [-6.97, -4.55, 17.1], [-5.35, -6.39, 17.83], [-5.21, -1.45, 17.9], [-3.49, -12.2, 6.64], [-3.49, -7.24, 6.95], [-5.23, -9.07, 7.39], [-5.23, -11.41, 8.41], [-3.48, -13.65, 8.92], [-3.48, -9.02, 9.32], [-3.49, -11.39, 10.34], [-5.23, -13.21, 11.08], [-5.23, -8.3, 11.13], [-5.22, -12.18, 13.44], [-5.25, -7.26, 13.5], [-3.48, -9.07, 14.2], [-3.48, -11.42, 15.26], [-5.21, -13.65, 15.67], [-5.19, -9.06, 16.13], [-5.23, -11.41, 17.16], [-3.48, -13.2, 17.73], [-3.48, -8.19, 17.92], [-3.45, -6.54, 34.37], [-1.72, -8.26, 32.58], [-5.19, -8.26, 32.58], [-3.45, -9.97, 30.71], [-3.45, -6.55, 29.4], [-1.71, -8.26, 27.51], [-5.19, -8.26, 27.51], [-3.45, -9.97, 25.62], [-3.45, -6.76, 24.0], [-1.7, -8.34, 22.01], [-5.21, -8.34, 22.01], [-3.45, -10.31, 20.47], [-3.45, -13.37, 34.37], [-1.72, -1.43, 32.58], [-5.19, -1.43, 32.58], [-3.45, -3.15, 30.71], [-3.45, -13.38, 29.4], [-1.71, -1.43, 27.51], [-5.19, -1.43, 27.51], [-3.45, -3.14, 25.62], [-3.45, -13.49, 24.35], [-1.73, -1.4, 22.33], [-5.17, -1.39, 22.32], [-3.45, -3.12, 20.54], [-6.94, -9.95, 34.37], [-5.2, -11.67, 32.58], [-1.7, -11.67, 32.58], [-6.93, -13.39, 30.71], [-6.93, -9.97, 29.4], [-5.19, -11.67, 27.51], [-1.71, -11.67, 27.51], [-6.93, -13.38, 25.62], [-6.93, -9.8, 24.17], [-5.13, -11.65, 22.59], [-1.77, -11.65, 22.59], [-6.94, -13.18, 20.7], [-6.94, -3.12, 34.37], [-5.2, -4.84, 32.58], [-1.7, -4.84, 32.58], [-6.93, -6.56, 30.71], [-6.93, -3.14, 29.4], [-5.19, -4.84, 27.51], [-1.71, -4.84, 27.51], [-6.93, -6.55, 25.62], [-6.93, -3.03, 24.27], [-5.14, -4.72, 22.47], [-1.76, -4.72, 22.47], [-6.94, -6.26, 20.51]], "largest_force_eV_per_A": 0.016}, "notes_on_the_results": {"warnings": ["The calculated cell of InBi differs in shape from its measured one by over 5%, so the fit and the strains may not be the real crystal's."]}, "run_times": ["structure search with the learned potential PET-MAD and D3 (120 atoms): 149 s on 16 vCPUs (AMD EPYC).", "r²SCAN+rVV10 relaxation of a slab in our DFT code, 3 runs (48 to 120 atoms): 33 to 312 s each on 16 vCPUs (AMD EPYC, Intel Xeon).", "r²SCAN+rVV10 single point of a slab in our DFT code (120 atoms): 230 s on 60 vCPUs (AMD EPYC).", "r²SCAN+rVV10 single point of a slab in our DFT code, 2 runs (48 to 72 atoms): 71 to 136 s each on 16 vCPUs (AMD EPYC)."]}